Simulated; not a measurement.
{"formula": "Gd2RhAu", "space_group": "Amm2", "property": "magnetic ground state among collinear orders", "method": {"name": "r²SCAN", "program": "dft", "known_error": "On compounds whose moments are Gd's in our tests, it told rightly whether a magnet has a net moment or is an antiferromagnet in 74 of 88, and gave a net moment to 14 of the 68 antiferromagnets. Its competing phases and elements may have used any of our builds. Put on one zero, their energies agreed within 0.13 meV per atom in nine of ten, but about one magnetic run in fifty ended in another state."}, "notes": ["The moments are spins alone, and a site's is that within a sphere whose radius is about 0.4 of its atom's shortest bond.", "A label such as Gd1 counts that element's sites, in the structure's order.", "The values with spin–orbit coupling rest on a further run, with no atom moved and the spins started along c. All the others leave it out.", "The polarisation is averaged over about 0.1 eV.", "r²SCAN can choose the wrong magnetic order in a metal."], "caution": "Some of these results are doubtful; see the notes after them.", "structure": {"cell": {"a": 4.444, "b": 3.863, "c": 10.706}, "sites": [["Gd", "2a", 0, 0, 0], ["Gd", "2b", 0.5, 0, 0.282], ["Rh", "2a", 0, 0, 0.7378], ["Au", "2b", 0.5, 0, 0.5632]], "relaxed_in": "r²SCAN", "starting_structure": "a calculated one from the Open Quantum Materials Database"}, "values": {"magnetic_order": "ferromagnetic", "kind_of_order_is_decided_in_this_method": true, "net_moment_μB_per_formula_unit": 14.78, "magnetisation_T": 1.87, "site_moments_μB": {"Gd1": 7.11, "Gd2": 7.14, "Rh": -0.17}, "spin_polarisation_at_fermi_level_percent": 7, "with_spin_orbit": {"sizes_of_spin_moments_μB": {"Gd": 7.09, "Rh": 0.17}, "net_spin_moment_μB_per_formula_unit": 14.69}, "without_it_on_the_same_k_points": {"sizes_of_spin_moments_μB": {"Gd": 7.12, "Rh": 0.17}, "net_spin_moment_μB_per_formula_unit": 14.75}, "list_of_orders": [{"order": "parallel spins", "energy_meV_per_magnetic_atom": 0}, {"order": "spins opposed in 2/3 of the Gd1–Gd2 pairs at 3.75 Å and all of the Gd1–Gd1 pairs at 3.85 Å", "energy_meV_per_magnetic_atom": 8.0}, {"order": "spins opposed in half of the Gd1–Gd2 pairs at 3.75 Å and all of the Gd1–Gd1 pairs at 3.85 Å", "energy_meV_per_magnetic_atom": 11.3}, {"order": "spins opposed in all of the Gd1–Gd2 pairs at 3.75 Å and none of the Gd1–Gd1 pairs at 3.85 Å", "energy_meV_per_magnetic_atom": 13.9}]}, "ground_state": {"method": "r²SCAN", "program": "dft", "energy_above_hull_meV_per_atom": 8}, "notes_on_the_results": {"notes": ["By their coarse meshes of k-points, the list's energies can be several meV off.", "The crystal lies 8 meV per atom above another structure of this formula, one built by analogy with a form of La₂RhAu, in space group P2_1/m.", "This is the lowest state found from ten collinear starts. The list's distances and energies, per Gd, are from rougher runs with fewer k-points, on the structure relaxed from parallel spins. With the two compared states relaxed and with the full k-points, the best other state lies 10.1 meV per Gd higher. The list leaves out further states, from +13.9 up."]}}